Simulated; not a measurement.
{"formula": "TiNi2Ir", "space_group": "P4/mmm", "property": "phonon-limited electrical resistivity", "method": {"name": "An attempt at harmonic phonons and their coupling to the electrons by linear response in r²SCAN, without spin–orbit coupling, and then at the Boltzmann equation, whose result our own script scales to the converged plasma energy", "program": "dft", "known_error": "In our tests it gave 0.35 to 1.6 times the measured resistivities of 37 compounds, and typically 0.85 times."}, "notes": ["Its metals are perfectly ordered here, and a real alloy of them may not be. The resistivity is the ordered model's. Scattering by disorder is left out, and can far outweigh the phonons', so the disordered alloy's may be many times higher."], "caution": "Some of these results are doubtful; see the notes after them.", "values": {"resistivity_300K_microohm_cm": null}, "structure": {"cell": {"a": 3.64, "c": 3.766}, "sites": [["Ti", "1a", 0, 0, 0], ["Ni", "2e", 0, 0.5, 0.5], ["Ir", "1c", 0.5, 0.5, 0]], "relaxed_in": "r²SCAN", "starting_structure": "a calculated one from the Alexandria database"}, "ground_state": {"method": "r²SCAN", "program": "dft", "energy_above_hull_meV_per_atom": 0, "magnetic_order": "ferromagnetic"}, "notes_on_the_results": {"notes": ["No value is given. The ground state has moments, which a run in PBEsol didn't keep, and this calculation is of the crystal without them.", "The run's numbers follow all the same. They may be far off.", "The DFT code relaxed the crystal again in r²SCAN, where its volume is 0.3% smaller. Linear response gave its harmonic phonons and their coupling to the electrons, on a mesh that stands for a supercell 13 Å wide. The electrons' smearing of 0.4 eV, with which the phonons were calculated, can hide a weak charge-density wave. For the sums over the Fermi surface, the phonons and their coupling were interpolated onto a much denser mesh.", "By the Boltzmann equation, phonons give a perfect crystal 23.1 μΩ cm at 300 K, as the inverse of its mean conductivity. It is 28.9 in the plane of a and b, and 16.5 along c.", "Carriers, in r²SCAN: a plasma energy of 4.04 eV, 1.18 states per eV per atom at the Fermi level, and a root mean square speed of 0.26 × 10⁶ m/s. The plasma energy is a root mean square over directions. It is 3.62 in the plane of a and b, and 4.77 along c. The density of states is averaged over much less than 0.1 eV, and a mean over that range differs from it.", "Scattering: λ = 0.33, and λ_tr = 0.40 with each collision counted by how much it turns the current. Half of λ_tr comes from phonons under 20.9 meV. The lifetime, by Drude's formula, is 13.0 fs.", "In μΩ cm, the resistivity is 1207 λ_tr over the square of the plasma energy in eV, times 0.94 for how fully 300 K excites the phonons, and times 0.83 for the rest: the current favours the states that scatter least, and the bands change within kT of the Fermi level. With only the temperature and the phonons' excitation changed, as in Ziman's formula, it rises by 0.374% per K at 300 K, and falls to 2.97 μΩ cm at 77 K, where that formula errs high. Half of the resistivity at 77 K comes from phonons under 17.3 meV.", "The mean free path, weighted by the current, is 6.42 nm. A square wire 8 nm wide along c, the best of three directions at right angles, would have 21.6 μΩ cm, if its walls scatter every electron diffusely. Wires in other directions may differ: in our two tests on cubic metals, they gave up to 7% more in NiAl, and about twice as much in ReO₃.", "By Drude's formula, the resistivity is scaled from the plasma energy on the Fermi surface's mesh to the converged one. The mean free path isn't scaled, and its change with the mesh isn't given. With an eighth of the points on the mesh for the Fermi surface, the resistivity comes out within 1%, and the wire's differs by under 1%. The full mesh's density of states is within 3% of the converged one. The phonons' own mesh wasn't refined.", "The Fermi level lies on a narrow peak, where the density of states is 55% above its mean over about 0.2 eV either way. The smeared phonons don't feel that peak, and scattering would wash it out, so λ may be too high. Spin fluctuations are left out, and if they are strong here they would add to the resistivity. Spin–orbit coupling is left out, which may matter with Ir.", "The remaining notes are on the crystal's structure and ground state.", "DFT often gives a metal weak moments that the real one lacks, so this one's may not be real."]}, "run_times": {"this_property": ["r²SCAN single point (4 atoms, 192 k-points): 5 s on 4 vCPUs (Intel Xeon).", "r²SCAN relaxation (4 atoms, 686 k-points, 5 steps): 6 s on 4 vCPUs (Intel Xeon).", "r²SCAN relaxation (4 atoms, 4,056 k-points, 3 steps): 23 s on 16 vCPUs (Intel Xeon).", "r²SCAN DFPT electron–phonon coupling with its ground state, Boltzmann resistivity and Eliashberg equations (4 atoms, 864 k-points, 32-point q-mesh, 10,976-point fine k- and q-mesh): 11 min on 60 vCPUs (Intel Xeon).", "Together these used 11 vCPU-hours."]}}